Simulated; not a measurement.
{"formula": "BaBe2VF8", "space_group": "R-3", "property": "magnetic ground state among collinear orders", "method": {"name": "r²SCAN+U (U = 1 eV on V)", "program": "dft", "known_error": "On oxides and halides with a U in our tests, it told rightly whether a magnet has a net moment or is an antiferromagnet in 158 of 184, missed measured ordered moments by 0.3 μB on average, and gave an order to 10 of 11 that really have none. Its competing phases and elements may have used any of our builds. Put on one zero, their energies agreed within 0.13 meV per atom in nine of ten, but about one magnetic run in fifty ended in another state."}, "notes": ["The moments are spins alone, and a site's is that within a sphere whose radius is about 0.4 of its atom's shortest bond.", "In our tests on five chlorides and bromides, the gap in r²SCAN with a U was up to 1.5 eV too narrow. We have tested no fluoride, whose gap may be several eV too narrow."], "caution": "Some of these results are doubtful; see the notes after them.", "values": {"magnetic_order": "ferromagnetic", "kind_of_order_is_decided_in_this_method": false, "net_moment_μB_per_formula_unit": 3.0, "magnetisation_T": 0.24, "site_moments_μB": {"V": 2.31}, "list_of_orders": [{"order": "spins opposed in 2/3 of the V–V pairs at 4.87 Å and 2/3 at 7.64 Å", "energy_meV_per_magnetic_atom": -0.2}, {"order": "spins opposed in 2/3 of the V–V pairs at 4.87 Å and 1/3 at 7.64 Å", "energy_meV_per_magnetic_atom": -0.2}, {"order": "parallel spins", "energy_meV_per_magnetic_atom": 0}, {"order": "spins opposed in none of the V–V pairs at 4.87 Å and all at 7.64 Å", "energy_meV_per_magnetic_atom": 0.0}]}, "structure": {"cell": {"a": 4.87, "c": 21.319}, "sites": [["Ba", "3a", 0, 0, 0], ["Be", "6c", 0, 0, 0.2456], ["V", "3b", 0, 0, 0.5], ["F", "6c", 0, 0, 0.3186], ["F", "18f", 0.006, 0.307, 0.2254]], "relaxed_in": "r²SCAN+U (U = 1 eV on V)", "starting_structure": "a calculated one from the Alexandria database"}, "ground_state": {"method": "r²SCAN+U", "program": "dft", "energy_above_hull_meV_per_atom": 9}, "notes_on_the_results": {"notes": ["By their coarse meshes of k-points, the list's energies can be several meV off.", "The lowest orders that were compared lie within 1 meV per magnetic atom of each other, so in this method the crystal would order only below about 10 K, if at all, unless other pairs of spins couple more strongly.", "The magnetic order is undecided, since the lowest states are too close to rank with confidence. One of them has opposed spins and no net moment, and the values are for another.", "No state is clearly lower than this one, of those found from five collinear starts. The list's distances and energies, per V, are from rougher runs with fewer k-points, on the structure relaxed from parallel spins. With the full k-points, and relaxed only where that promised a gain, the best other state lies 0.2 meV per V lower. That is so slight that parallel spins are shown by convention. The gap depends on the order: in r²SCAN+U and on the same k-points, another state, with opposed spins and no net moment, has a gap that is 0.16 eV wider. The list leaves out the state without moments, which lies at +3421."]}}